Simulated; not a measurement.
{"formula": "La5IrSn2", "space_group": "Pbam", "property": "orbital make-up of the electronic states", "method": {"name": "r²SCAN, with Löwdin's projections of the states", "program": "our DFT code", "known_error": "In our tests on 61 crystals, our DFT code and VASP agreed within 0.05 eV on a centre and 1 point on a share nine times in ten, but another choice of orbitals often changes a share by 10 to 60% of itself, and typically moves a centre by 0.1 eV, or by 0.3 for an early metal's d and 0.7 for a metal's p."}, "notes": ["Our DFT code projects the states on free atoms' orbitals, made orthogonal by Löwdin's method, and our own script averages over energy, so counts and shares are approximate.", "A shell's centre is the mean energy of the middle 80% of its filled states, over all its element's atoms, and its marks are the means around their 10% and 90% points. Its count includes its share of the bonds, so a formally empty shell has one too.", "Energies are from the Fermi level, and states are counted down to −12 eV, or −17 for La 5d, Sn 5s and Sn 5p. A shell may have gaps between its marks, so its centre is a mean and needn't be a level. Weight in a distant band can pull a mark far out, and the centre too.", "Densities of states are of both spins, and are converged to about 5%, except beside narrow peaks and in dips. Those at the Fermi level are averaged over about 0.1 eV, so beside a steep edge they take in its tail.", "The rest of the states lies in shells that aren't named, such as most elements' outer s, or in no orbital, as between the atoms. Most metals' empty p shells aren't projected on, so their neighbours' counts and shares take in part of that weight.", "The d shell of La is wide enough to take in part of the neighbours' states, so its weight in the filled states and at the Fermi level can be too high.", "The f shell of La is empty in the free atom, so its count is mixed in from other states, and its weight in the filled states and at the Fermi level depends much on the projection.", "These states are calculated without spin–orbit coupling, which would split Ir 5d and Sn 5p."], "structure": {"cell": {"a": 8.429, "b": 12.715, "c": 4.825}, "sites": [["La", "2a", 0, 0, 0], ["La", "4g", 0.1286, 0.3027, 0], ["La", "4h", 0.1927, 0.5665, 0.5], ["Ir", "2c", 0, 0.5, 0], ["Sn", "4h", 0.083, 0.8291, 0.5]], "relaxed_in": "r²SCAN", "starting_structure": "a calculated one from the Alexandria database"}, "values": {"filled_shells": {"La 5d": {"electrons_per_atom": 2.1, "centre_eV": -1.78, "lower_mark_eV": -4.4, "upper_mark_eV": -0.2}, "La 4f": {"electrons_per_atom": 0.2, "centre_eV": -1.64, "lower_mark_eV": -3.4, "upper_mark_eV": -0.2}, "Ir 5d": {"electrons_per_atom": 7.9, "centre_eV": -2.92, "lower_mark_eV": -3.3, "upper_mark_eV": -2.3}, "Sn 5s": {"electrons_per_atom": 1.4, "centre_eV": -6.96, "lower_mark_eV": -7.3, "upper_mark_eV": -6.3}, "Sn 5p": {"electrons_per_atom": 3.0, "centre_eV": -1.57, "lower_mark_eV": -2.5, "upper_mark_eV": -0.8}}, "states_at_the_fermi_level_per_eV_per_atom": 0.88, "mean_states_per_eV_per_atom_in_ranges_from_the_fermi_level": {"−1.5 to 0 eV": 0.79, "−0.3 to 0 eV": 0.81, "0 to 0.3 eV": 0.98, "0 to 1.5 eV": 1.12}, "shares_at_the_fermi_level_percent": {"La 5d": 70, "Sn 5p": 8, "La 4f": 6, "Ir 5d": 2, "the rest": 14}, "states_at_the_fermi_level_per_eV_per_atom_of_its_element": {"La 5d": 0.98, "La 4f": 0.088, "Ir 5d": 0.14, "Sn 5s": 0.014, "Sn 5p": 0.29}}, "ground_state": {"method": "r²SCAN", "program": "our DFT code", "energy_above_hull_meV_per_atom": 0, "magnetic_order": "none"}, "notes_on_the_results": {"notes": ["Within 1.5 eV of the Fermi level the density of states, per eV and atom and averaged over about 0.1 eV, is highest (1.63) at the upper end of that range. Within 1.5 eV of the Fermi level it is lowest (0.49) at −0.50 eV."]}, "run_times": {"this_property": ["Our DFT code, r²SCAN single point with density of states (16 atoms, 120 k-points, 672-point k-mesh for the density of states): 92 s on 16 vCPUs (AMD EPYC)."]}}